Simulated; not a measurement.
{"formula": "Ca2P2S6", "space_group": "P2_1/c", "property": "point defect", "of": {"defect": "N on S's site", "site": ["S", "4e", 0.0797, 0.1937, 0.9324]}, "method": {"name": "HSE06 supercell at one k-point, with the atoms held where r²SCAN left them after a search in PBEsol, and corrected for its size", "program": "VASP 6.6.1, with our DFT code for the band gap and the permittivities, and pydefect 0.10.1 for the correction", "known_error": "Only two deep acceptors' levels were checked, which were 0.06 and 0.13 eV deeper than measured."}, "notes": ["Charges from +1 to −1 were calculated, in a supercell of 60 atoms whose images lie 9.8 Å apart. There, at one mean-value k-point, away from Γ, VASP relaxed nine defect structures with PBEsol, and then, with r²SCAN, the best at each charge that the defect held. A relaxation stops, often at its first step in the second functional, once it is predicted to gain under 4 meV more in the first or 8 meV in the second, and that gain is counted. One that runs out of steps may have up to 50 meV left. The size correction (after Kumagai and Oba) uses a static permittivity of 8.8 to 11.6 by axis. Of three sites it is on the one that is lowest at a charge of −1, by 0.05 and 0.18 eV in PBEsol. Its other charges were started only there, and on another site its levels may differ.", "Only the nearest neighbours are listed, so longer bonds may be left out.", "The remaining notes are on the crystal's structure and ground state.", "The gap in r²SCAN is typically 20 to 30% too narrow, by our tests."], "caution": "Some of these results are doubtful; see the notes after them.", "values": {"host_band_gap_eV": 4.22, "stable_charges": [1, 0, -1], "transition_levels": [{"charges": "+1/0", "above_valence_band_eV": 0.68, "below_conduction_band_eV": 3.54}, {"charges": "0/-1", "above_valence_band_eV": 1.11, "below_conduction_band_eV": 3.12}]}, "structure": {"cell": {"a": 6.575, "b": 7.316, "c": 11.135, "beta": 124.07}, "sites": [["Ca", "4e", 0.2134, 0.1193, 0.2525], ["P", "4e", 0.1351, 0.6087, 0.0659], ["S", "4e", 0.0797, 0.1937, 0.9324], ["S", "4e", 0.2748, 0.6933, 0.9531], ["S", "4e", 0.3832, 0.0067, 0.7592]], "relaxed_in": "r²SCAN", "starting_structure": "a calculated one from the Materials Project"}, "ground_state": {"method": "r²SCAN", "program": "our DFT code", "energy_above_hull_meV_per_atom": 0, "magnetic_order": "none"}, "notes_on_the_results": {"notes": ["VASP then ran HSE06 on three of the defect's structures and on the perfect cell, with the atoms held. Those are the states that were stable in r²SCAN or might become so, and the hybrid hasn't tested any other charge. The valence-band top is the perfect cell's highest level, moved by r²SCAN's step from its k-point to the true top, and the gap of 4.2 eV is HSE06's by our DFT code.", "As the Fermi level rises through the gap, the defect's charge goes from +1 to 0, then −1. (+1/0) lies 0.68 eV above the valence-band top and 3.54 eV below the conduction-band bottom. (0/−1) lies 1.11 eV above the valence-band top and 3.12 eV below the conduction-band bottom.", "Counting from the valence-band top, the study from r²SCAN's energies, in the same gap, has (+1/0) at 0.78 eV; (0/−1) at 1.14 eV.", "At a charge of −1, it has 1 P at 1.56 Å, where S had 1 P at 2.03 Å, and lies 0.4 Å off the site, and one Ca atom has moved 0.7 Å towards the defect's site. At a charge of 0, with one unpaired electron and 71% of the atoms' spin on one N, it has 1 P at 1.61 Å, where S had 1 P at 2.03 Å, and lies 0.6 Å off the site. At a charge of +1, it has 1 P at 1.53 Å, where S had 1 P at 2.03 Å, and lies 0.5 Å off the site.", "HSE06 often makes so wide a gap too narrow, by a few tenths of an eV or, in the widest, by over 2 eV, so levels may lie further from one edge or both than is given, and one just inside the true gap may be missed."]}, "run_times": {"this_property": ["Our DFT code, r²SCAN single point (20 atoms, 24 k-points): 10 s on 4 vCPUs (AMD EPYC).", "Our DFT code, HSE06 single point with band energies (20 atoms, 12 k-points, bands at 3 k-points): 85 s on 16 vCPUs (AMD EPYC).", "Our DFT code, r²SCAN single point with band energies (20 atoms, 54 k-points, bands at 4 k-points): 8 s on 16 vCPUs (AMD EPYC).", "Our DFT code, r²SCAN DFPT Γ-point phonons, permittivity and Born charges with their ground state (20 atoms, 24 k-points, further k-points of its own for the field's response): 45 s on 16 vCPUs (AMD EPYC).", "pydefect, finite-size charge corrections, 10 runs: 2 to 3 s each on 4 vCPUs, summing to 24 s.", "Its runs, timed or not, include those on the perfect crystal, and the semilocal search for the defect's structures."]}}